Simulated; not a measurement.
{"formula": "LiTl2V3F12", "space_group": "R-3m", "property": "effective masses", "method": {"name": "r²SCAN+U without spin–orbit coupling or phonons, as the bare bands' conductivity masses, averaged over each edge's carriers at 300 K", "program": "The DFT code and BoltzTraP2 26.3.1"}, "notes": ["A carrier's mass is the harmonic mean over directions.", "The distance to the next band is the least at one k-point, among the states within 0.1 eV of the edge.", "A density-of-states mass is that of one band with both spins which would hold as many carriers.", "The moments are held in their order, which a real crystal may have lost at 300 K. Another order, even of nearly the same energy, can halve or double a heavy mass.", "Values are capped at 50 mₑ. A heavier mass is only rough, and the interpolation's noise can make it far too light.", "These masses can depend strongly on the U, and with the same U two codes differed by a quarter in one of our tests. Real carriers in such a crystal may hop as small polarons, which are left out.", "Coordinates of k are in the reciprocal axes of the conventional cell.", "The remaining notes are on the crystal's structure and ground state.", "In our tests on five chlorides and bromides, the gap in r²SCAN with a U was up to 1.5 eV too narrow. We have tested no fluoride, whose gap may be several eV too narrow.", "r²SCAN+U can choose the wrong magnetic order, or give one to a crystal that really has none."], "caution": "Some of these results are doubtful; see the notes after them.", "structure": {"cell": {"a": 7.364, "c": 17.466}, "sites": [["Li", "3a", 0, 0, 0], ["Tl", "6c", 0, 0, 0.3475], ["V", "9d", 0.5, 0, 0.5], ["F", "18h", 0.1275, 0.8725, 0.1886], ["F", "18h", 0.1353, 0.8647, 0.9386]], "relaxed_in": "r²SCAN+U (U = 1 eV on V)", "starting_structure": "a calculated one from the Alexandria database"}, "values": {"electron_mass_mₑ": 7.7, "electron_masses_by_direction_mₑ": {"in the ab plane": 6.6, "along c": 12}, "electron_density_of_states_mass_mₑ": 4.0, "effective_density_of_conduction_states_at_300_K_per_cm3": 2e+20, "conduction_bottom_at": "zone-boundary point k = (0, 0, 1.5)", "distance_to_the_next_conduction_band_of_its_spin_eV": 0.15, "distance_to_the_conduction_bottom_of_the_other_spin_eV": 1.33, "hole_mass_mₑ": 5.4, "hole_masses_by_direction_mₑ": {"in the ab plane": 3.7, "along c": "over 50"}, "hole_density_of_states_mass_mₑ": 3.9, "effective_density_of_valence_states_at_300_K_per_cm3": 2e+20, "valence_top_at": "zone-boundary point k = (0, 0, 1.5)", "distance_to_the_next_valence_band_of_its_spin_eV": 0.25, "distance_to_the_valence_top_of_the_other_spin_eV": "over 3"}, "ground_state": {"method": "r²SCAN+U", "program": "dft", "energy_above_hull_meV_per_atom": 23, "magnetic_order": "ferromagnetic", "kind_of_order_is_decided_in_this_method": false}, "notes_on_the_results": {"notes": ["Holes, whose edge lies at the zone-boundary point k = (0, 0, 1.5): 3.71 mₑ in the ab plane and 60 along c, with a harmonic mean of 5.39. Their density-of-states mass, that of one band with both spins which would hold as many carriers as all their valleys do, is 3.95 mₑ. At the edge's own wavevector, the next band of its spin lies 0.42 eV lower. Among the states within 0.1 eV of the edge, that vertical distance falls to about 0.25 eV. The other spin's edge lies about 3.19 eV lower.", "The gap of these bands, 1.28 eV, is well under HSE06's, 3.10, but HSE06 can overstate the gaps of such compounds, so either may be the nearer.", "The remaining notes are on the crystal's structure and ground state.", "The magnetic order is undecided, since the lowest states are too close to rank with confidence.", "The gap depends on the order: in r²SCAN+U and on the same k-points, another state, with a net moment of 2.0 μB per formula unit, has a gap that is 0.27 eV wider."], "on_the_method": {"known_error": "We have no test on magnets or on bands as narrow as its electrons' and holes', whose masses depend strongly on the functional and the U, and whose real carriers often hop as small polarons."}}, "run_times": {"this_property": ["r²SCAN+U single point with band energies, 4 runs (18 atoms, 196 k-points, spin-polarised): from 17 s (bands at 154 k-points) to 58 s (bands at 320 k-points) on 16 vCPUs, summing to 2.3 min.", "BoltzTraP2, band interpolation and Boltzmann transport (18 atoms, 7 bands, 158 irreducible k-points): 5 s on 4 vCPUs (Intel Xeon).", "Together these used 37 vCPU-minutes."]}}